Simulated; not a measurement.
{"series": "exchange with a surface group, as the reaction changes (crystal: InN; face: (11-20); cover of the other sites: none; other atom's group: H; at a surface In atom)", "what_changes": "the reaction", "about": "These values are gathered from the members' own records, and the series may have further members that aren't given here. A pair of members is compared in the methods that have both. The methods disagree on it if two put it in opposite orders, each by more than any stated margin, and it's otherwise too close to tell if one is within that margin. Signs are counted likewise. A percentage is null where the mean size is within the margin. Agreement between methods doesn't show that they're right.", "quantities": [{"quantity": "the barrier from the lowest earlier minimum on the surface to the saddle, in eV", "methods_and_checks": ["Plane-wave PAW DFT on slabs in the DFT code, with no zero-point terms. A learned potential proposed the structures, r²SCAN+rVV10 converged them, and any other method is a single point on those. This sort of step hasn't been checked against measurements. Where 17 of our saddles' energies from the gas were set against experiments, mostly for small molecules on silicon and metals, r²SCAN+rVV10 was off by 0.38 eV on average (70% of their mean size), and too low in 16. On the same structures the error was 0.30 eV (55%) in rev-vdW-DF2, 0.28 eV (51%) in RPBE. RPBE has no dispersion term, so can put a state that dispersion binds, as it does a large adsorbed molecule, far too high. The methods' agreement is therefore also counted without it."], "members": [{"member": "H₂(g) + CH₃* → H* + CH₄(g)", "r²SCAN+rVV10": 1.17, "HSE06-D3(BJ)": 1.27, "rev-vdW-DF2": 1.18, "RPBE": 1.31}, {"member": "H₂(g) + Cl* → H* + HCl(g)", "note": "Only a part of the step has a saddle."}, {"member": "H₂(g) + C₂H₅* → H* + C₂H₆(g)", "r²SCAN+rVV10": 1.09, "HSE06-D3(BJ)": 1.2, "rev-vdW-DF2": 1.11, "RPBE": 1.25}, {"member": "H₂O(g) + CH₃* → OH* + CH₄(g)", "note": "Its own record lists a doubt. In its lowest product the fragment is on a neighbouring In atom, and the group's own site is bare, so the reaction energy includes any difference between those sites.", "r²SCAN+rVV10": 1.22, "HSE06-D3(BJ)": 1.32, "rev-vdW-DF2": 1.2, "RPBE": 1.26}, {"member": "H₂O(g) + H* → OH* + H₂(g)", "note": "Only a part of the step has a saddle."}, {"member": "NH₃(g) + CH₃* → NH₂* + CH₄(g)", "note": "Its own record lists a doubt. In its lowest product the fragment is on a neighbouring In atom, and the group's own site is bare, so the reaction energy includes any difference between those sites.", "r²SCAN+rVV10": 1.7, "HSE06-D3(BJ)": 1.81, "rev-vdW-DF2": 1.65, "RPBE": 1.7, "ωB97M-V": 1.93}, {"member": "NH₃(g) + Cl* → NH₂* + HCl(g)", "note": "The path rises with no saddle."}, {"member": "NH₃(g) + C₂H₅* → NH₂* + C₂H₆(g)", "note": "Its own record lists a doubt. It counts from the gas bound at another site. Its largest rise ends at a product far above its lowest. In its lowest product the fragment is on a neighbouring In atom, and the group's own site is bare, so the reaction energy includes any difference between those sites.", "r²SCAN+rVV10": 1.76, "HSE06-D3(BJ)": 1.85, "rev-vdW-DF2": 1.71, "RPBE": 1.72}, {"member": "NH₃(g) + H* → NH₂* + H₂(g)", "note": "Only a later part of the step has a saddle."}], "agreement": {"margin": 0.03, "all methods but RPBE": {"on_each_member's_sign": {"agree": 5, "disagree": 0}, "on_each_pair's_order": {"agree": 9, "disagree": 0, "too_close_to_tell": 1}}, "all methods": {"on_each_member's_sign": {"agree": 5, "disagree": 0}, "on_each_pair's_order": {"agree": 7, "disagree": 1, "too_close_to_tell": 2}}, "HSE06-D3(BJ) against r²SCAN+rVV10": {"on_each_member's_sign": {"agree": 5, "disagree": 0}, "on_each_pair's_order": {"agree": 10, "disagree": 0}, "mean_difference": 0.102, "mean_absolute_difference_as_percent_of_the_mean_size": 7.3, "mean_absolute_difference_in_changes_between_members_as_percent_of_their_mean_size": 2.7}, "rev-vdW-DF2 against r²SCAN+rVV10": {"on_each_member's_sign": {"agree": 5, "disagree": 0}, "on_each_pair's_order": {"agree": 9, "disagree": 0, "too_close_to_tell": 1}, "mean_difference": -0.018, "mean_absolute_difference_as_percent_of_the_mean_size": 2.2, "mean_absolute_difference_in_changes_between_members_as_percent_of_their_mean_size": 10.7}, "RPBE against r²SCAN+rVV10": {"on_each_member's_sign": {"agree": 5, "disagree": 0}, "on_each_pair's_order": {"agree": 7, "disagree": 1, "too_close_to_tell": 2}, "mean_difference": 0.06, "mean_absolute_difference_as_percent_of_the_mean_size": 5.5, "mean_absolute_difference_in_changes_between_members_as_percent_of_their_mean_size": 28.9}}}, {"quantity": "the largest rise on the whole way from the reactants to the products, any desorption included, in eV", "methods_and_checks": ["Plane-wave PAW DFT on slabs in the DFT code, with no zero-point terms. A learned potential proposed the structures, r²SCAN+rVV10 converged them, and any other method is a single point on those. This sort of step hasn't been checked against measurements. Where 17 of our saddles' energies from the gas were set against experiments, mostly for small molecules on silicon and metals, r²SCAN+rVV10 was off by 0.38 eV on average (70% of their mean size), and too low in 16. On the same structures the error was 0.30 eV (55%) in rev-vdW-DF2, 0.28 eV (51%) in RPBE. RPBE has no dispersion term, so can put a state that dispersion binds, as it does a large adsorbed molecule, far too high. The methods' agreement is therefore also counted without it."], "members": [{"member": "H₂(g) + CH₃* → H* + CH₄(g)", "r²SCAN+rVV10": 1.17, "HSE06-D3(BJ)": 1.27, "rev-vdW-DF2": 1.18, "RPBE": 1.4}, {"member": "H₂(g) + Cl* → H* + HCl(g)", "note": "Its own record lists a doubt. In its lowest product the fragment is on a neighbouring In atom, and the group's own site is bare, so the reaction energy includes any difference between those sites.", "r²SCAN+rVV10": 1.43, "HSE06-D3(BJ)": 1.44, "rev-vdW-DF2": 1.28, "RPBE": 1.03}, {"member": "H₂(g) + C₂H₅* → H* + C₂H₆(g)", "r²SCAN+rVV10": 1.09, "HSE06-D3(BJ)": 1.2, "rev-vdW-DF2": 1.11, "RPBE": 1.32}, {"member": "H₂O(g) + CH₃* → OH* + CH₄(g)", "note": "Its own record lists a doubt. In its lowest product the fragment is on a neighbouring In atom, and the group's own site is bare, so the reaction energy includes any difference between those sites.", "r²SCAN+rVV10": 1.22, "HSE06-D3(BJ)": 1.32, "rev-vdW-DF2": 1.2, "RPBE": 1.26}, {"member": "H₂O(g) + H* → OH* + H₂(g)", "note": "Its own record lists a doubt. It counts from the gas bound at another site. In its lowest product the fragment is on a neighbouring In atom, and the group's own site is bare, so the reaction energy includes any difference between those sites.", "r²SCAN+rVV10": 1.52, "HSE06-D3(BJ)": 1.78, "rev-vdW-DF2": 1.35, "RPBE": 1.31, "ωB97M-V": 1.75}, {"member": "NH₃(g) + CH₃* → NH₂* + CH₄(g)", "note": "Its own record lists a doubt. In its lowest product the fragment is on a neighbouring In atom, and the group's own site is bare, so the reaction energy includes any difference between those sites.", "r²SCAN+rVV10": 1.7, "HSE06-D3(BJ)": 1.81, "rev-vdW-DF2": 1.65, "RPBE": 1.7, "ωB97M-V": 1.93}, {"member": "NH₃(g) + Cl* → NH₂* + HCl(g)", "note": "No saddle was found. Its own record lists a doubt.", "r²SCAN+rVV10": 3.08, "HSE06-D3(BJ)": 3.18, "rev-vdW-DF2": 2.78, "RPBE": 2.42, "ωB97M-V": 3.14}, {"member": "NH₃(g) + C₂H₅* → NH₂* + C₂H₆(g)", "note": "Its own record lists a doubt. It counts from the gas bound at another site. Its largest rise ends at a product far above its lowest. In its lowest product the fragment is on a neighbouring In atom, and the group's own site is bare, so the reaction energy includes any difference between those sites.", "r²SCAN+rVV10": 1.78, "HSE06-D3(BJ)": 1.9, "rev-vdW-DF2": 1.71, "RPBE": 1.72}, {"member": "NH₃(g) + H* → NH₂* + H₂(g)", "note": "Only a later part of the step has a saddle."}], "agreement": {"margin": 0.03, "all methods but RPBE": {"on_each_member's_sign": {"agree": 8, "disagree": 0}, "on_each_pair's_order": {"agree": 26, "disagree": 0, "too_close_to_tell": 2}}, "all methods": {"on_each_member's_sign": {"agree": 8, "disagree": 0}, "on_each_pair's_order": {"agree": 19, "disagree": 6, "too_close_to_tell": 3}}, "HSE06-D3(BJ) against r²SCAN+rVV10": {"on_each_member's_sign": {"agree": 8, "disagree": 0}, "on_each_pair's_order": {"agree": 27, "disagree": 0, "too_close_to_tell": 1}, "mean_difference": 0.114, "mean_absolute_difference_as_percent_of_the_mean_size": 7.0, "mean_absolute_difference_in_changes_between_members_as_percent_of_their_mean_size": 10.2}, "rev-vdW-DF2 against r²SCAN+rVV10": {"on_each_member's_sign": {"agree": 8, "disagree": 0}, "on_each_pair's_order": {"agree": 27, "disagree": 0, "too_close_to_tell": 1}, "mean_difference": -0.0913, "mean_absolute_difference_as_percent_of_the_mean_size": 6.1, "mean_absolute_difference_in_changes_between_members_as_percent_of_their_mean_size": 19.2}, "ωB97M-V against r²SCAN+rVV10": {"on_each_member's_sign": {"agree": 3, "disagree": 0}, "on_each_pair's_order": {"agree": 3, "disagree": 0}, "mean_difference": 0.173, "mean_absolute_difference_as_percent_of_the_mean_size": 8.3, "mean_absolute_difference_in_changes_between_members_as_percent_of_their_mean_size": 10.9}, "RPBE against r²SCAN+rVV10": {"on_each_member's_sign": {"agree": 8, "disagree": 0}, "on_each_pair's_order": {"agree": 20, "disagree": 6, "too_close_to_tell": 2}, "mean_difference": -0.104, "mean_absolute_difference_as_percent_of_the_mean_size": 14.1, "mean_absolute_difference_in_changes_between_members_as_percent_of_their_mean_size": 55.1}}}, {"quantity": "the saddle's energy from the gas, in eV", "methods_and_checks": ["Plane-wave PAW DFT on slabs in the DFT code, with no zero-point terms. A learned potential proposed the structures, r²SCAN+rVV10 converged them, and any other method is a single point on those. This sort of step hasn't been checked against measurements. Where 17 of our saddles' energies from the gas were set against experiments, mostly for small molecules on silicon and metals, r²SCAN+rVV10 was off by 0.38 eV on average (70% of their mean size), and too low in 16. On the same structures the error was 0.30 eV (55%) in rev-vdW-DF2, 0.28 eV (51%) in RPBE. RPBE has no dispersion term, so can put a state that dispersion binds, as it does a large adsorbed molecule, far too high. The methods' agreement is therefore also counted without it."], "members": [{"member": "H₂(g) + CH₃* → H* + CH₄(g)", "r²SCAN+rVV10": 1.03, "HSE06-D3(BJ)": 1.11, "rev-vdW-DF2": 1.1, "RPBE": 1.4}, {"member": "H₂(g) + Cl* → H* + HCl(g)", "note": "Only a part of the step has a saddle."}, {"member": "H₂(g) + C₂H₅* → H* + C₂H₆(g)", "r²SCAN+rVV10": 0.98, "HSE06-D3(BJ)": 1.07, "rev-vdW-DF2": 1.05, "RPBE": 1.32}, {"member": "H₂O(g) + CH₃* → OH* + CH₄(g)", "note": "Its own record lists a doubt. In its lowest product the fragment is on a neighbouring In atom, and the group's own site is bare, so the reaction energy includes any difference between those sites.", "r²SCAN+rVV10": -0.22, "HSE06-D3(BJ)": -0.01, "rev-vdW-DF2": -0.04, "RPBE": 0.52}, {"member": "H₂O(g) + H* → OH* + H₂(g)", "note": "Only a part of the step has a saddle."}, {"member": "NH₃(g) + CH₃* → NH₂* + CH₄(g)", "note": "Its own record lists a doubt. In its lowest product the fragment is on a neighbouring In atom, and the group's own site is bare, so the reaction energy includes any difference between those sites.", "r²SCAN+rVV10": 0.11, "HSE06-D3(BJ)": 0.25, "rev-vdW-DF2": 0.25, "RPBE": 0.84, "ωB97M-V": 0.32}, {"member": "NH₃(g) + Cl* → NH₂* + HCl(g)", "note": "The path rises with no saddle."}, {"member": "NH₃(g) + C₂H₅* → NH₂* + C₂H₆(g)", "note": "Its own record lists a doubt. Its largest rise ends at a product far above its lowest. In its lowest product the fragment is on a neighbouring In atom, and the group's own site is bare, so the reaction energy includes any difference between those sites.", "r²SCAN+rVV10": 0.09, "HSE06-D3(BJ)": 0.2, "rev-vdW-DF2": 0.21, "RPBE": 0.74}, {"member": "NH₃(g) + H* → NH₂* + H₂(g)", "note": "Only a later part of the step has a saddle."}], "agreement": {"margin": 0.03, "all methods but RPBE": {"on_each_member's_sign": {"agree": 4, "disagree": 0, "too_close_to_tell": 1}, "on_each_pair's_order": {"agree": 9, "disagree": 0, "too_close_to_tell": 1}}, "all methods": {"on_each_member's_sign": {"agree": 4, "disagree": 1}, "on_each_pair's_order": {"agree": 9, "disagree": 0, "too_close_to_tell": 1}}, "HSE06-D3(BJ) against r²SCAN+rVV10": {"on_each_member's_sign": {"agree": 4, "disagree": 0, "too_close_to_tell": 1}, "on_each_pair's_order": {"agree": 9, "disagree": 0, "too_close_to_tell": 1}, "mean_difference": 0.126, "mean_absolute_difference_as_percent_of_the_mean_size": 25.9, "mean_absolute_difference_in_changes_between_members_as_percent_of_their_mean_size": 9.1}, "rev-vdW-DF2 against r²SCAN+rVV10": {"on_each_member's_sign": {"agree": 5, "disagree": 0}, "on_each_pair's_order": {"agree": 9, "disagree": 0, "too_close_to_tell": 1}, "mean_difference": 0.116, "mean_absolute_difference_as_percent_of_the_mean_size": 23.9, "mean_absolute_difference_in_changes_between_members_as_percent_of_their_mean_size": 8.6}, "RPBE against r²SCAN+rVV10": {"on_each_member's_sign": {"agree": 4, "disagree": 1}, "on_each_pair's_order": {"agree": 9, "disagree": 0, "too_close_to_tell": 1}, "mean_difference": 0.566, "mean_absolute_difference_as_percent_of_the_mean_size": 116.5, "mean_absolute_difference_in_changes_between_members_as_percent_of_their_mean_size": 34.2}}}, {"quantity": "the adsorption energy, in eV", "methods_and_checks": ["Plane-wave PAW DFT on slabs in the DFT code, with no zero-point terms. A learned potential proposed the structures, r²SCAN+rVV10 converged them, and any other method is a single point on those. This sort of step hasn't been checked against measurements. Where 17 of our saddles' energies from the gas were set against experiments, mostly for small molecules on silicon and metals, r²SCAN+rVV10 was off by 0.38 eV on average (70% of their mean size), and too low in 16. On the same structures the error was 0.30 eV (55%) in rev-vdW-DF2, 0.28 eV (51%) in RPBE. RPBE has no dispersion term, so can put a state that dispersion binds, as it does a large adsorbed molecule, far too high. The methods' agreement is therefore also counted without it."], "members": [{"member": "H₂(g) + CH₃* → H* + CH₄(g)", "r²SCAN+rVV10": -0.14, "HSE06-D3(BJ)": -0.16, "rev-vdW-DF2": -0.08, "RPBE": 0.09}, {"member": "H₂(g) + Cl* → H* + HCl(g)", "note": "Its own record lists a doubt. In its lowest product the fragment is on a neighbouring In atom, and the group's own site is bare, so the reaction energy includes any difference between those sites.", "r²SCAN+rVV10": -0.14, "HSE06-D3(BJ)": -0.17, "rev-vdW-DF2": -0.09, "RPBE": 0.04}, {"member": "H₂(g) + C₂H₅* → H* + C₂H₆(g)", "r²SCAN+rVV10": -0.12, "HSE06-D3(BJ)": -0.14, "rev-vdW-DF2": -0.06, "RPBE": 0.07}, {"member": "H₂O(g) + CH₃* → OH* + CH₄(g)", "note": "Its own record lists a doubt. In its lowest product the fragment is on a neighbouring In atom, and the group's own site is bare, so the reaction energy includes any difference between those sites.", "r²SCAN+rVV10": -1.44, "HSE06-D3(BJ)": -1.33, "rev-vdW-DF2": -1.24, "RPBE": -0.74}, {"member": "H₂O(g) + H* → OH* + H₂(g)", "note": "Its own record lists a doubt. In its lowest product the fragment is on a neighbouring In atom, and the group's own site is bare, so the reaction energy includes any difference between those sites.", "r²SCAN+rVV10": -1.54, "HSE06-D3(BJ)": -1.47, "rev-vdW-DF2": -1.37, "RPBE": -0.92, "ωB97M-V": -1.51}, {"member": "NH₃(g) + CH₃* → NH₂* + CH₄(g)", "note": "Its own record lists a doubt. In its lowest product the fragment is on a neighbouring In atom, and the group's own site is bare, so the reaction energy includes any difference between those sites.", "r²SCAN+rVV10": -1.59, "HSE06-D3(BJ)": -1.56, "rev-vdW-DF2": -1.4, "RPBE": -0.86, "ωB97M-V": -1.61}, {"member": "NH₃(g) + Cl* → NH₂* + HCl(g)", "note": "Its own record lists a doubt.", "r²SCAN+rVV10": -1.76, "HSE06-D3(BJ)": -1.76, "rev-vdW-DF2": -1.59, "RPBE": -1.1, "ωB97M-V": -1.78}, {"member": "NH₃(g) + C₂H₅* → NH₂* + C₂H₆(g)", "note": "Its own record lists a doubt. Its largest rise ends at a product far above its lowest. In its lowest product the fragment is on a neighbouring In atom, and the group's own site is bare, so the reaction energy includes any difference between those sites.", "r²SCAN+rVV10": -1.67, "HSE06-D3(BJ)": -1.65, "rev-vdW-DF2": -1.49, "RPBE": -0.98}, {"member": "NH₃(g) + H* → NH₂* + H₂(g)", "note": "Its own record lists a doubt. Its path starts with one bond already parted, for which no saddle was located. A deeper minimum, in which a bond had already parted, isn't counted. In its lowest product the fragment is on a neighbouring In atom, and the group's own site is bare, so the reaction energy includes any difference between those sites.", "r²SCAN+rVV10": -1.67, "HSE06-D3(BJ)": -1.67, "rev-vdW-DF2": -1.51, "RPBE": -1.01, "ωB97M-V": -1.69}], "agreement": {"margin": 0.03, "all methods but RPBE": {"on_each_member's_sign": {"agree": 9, "disagree": 0}, "on_each_pair's_order": {"agree": 31, "disagree": 0, "too_close_to_tell": 5}}, "all methods": {"on_each_member's_sign": {"agree": 6, "disagree": 3}, "on_each_pair's_order": {"agree": 31, "disagree": 1, "too_close_to_tell": 4}}, "HSE06-D3(BJ) against r²SCAN+rVV10": {"on_each_member's_sign": {"agree": 9, "disagree": 0}, "on_each_pair's_order": {"agree": 32, "disagree": 0, "too_close_to_tell": 4}, "mean_difference": 0.0178, "mean_absolute_difference_as_percent_of_the_mean_size": 3.0, "mean_absolute_difference_in_changes_between_members_as_percent_of_their_mean_size": 6.6}, "rev-vdW-DF2 against r²SCAN+rVV10": {"on_each_member's_sign": {"agree": 9, "disagree": 0}, "on_each_pair's_order": {"agree": 31, "disagree": 0, "too_close_to_tell": 5}, "mean_difference": 0.138, "mean_absolute_difference_as_percent_of_the_mean_size": 12.3, "mean_absolute_difference_in_changes_between_members_as_percent_of_their_mean_size": 8.6}, "ωB97M-V against r²SCAN+rVV10": {"on_each_member's_sign": {"agree": 4, "disagree": 0}, "on_each_pair's_order": {"agree": 6, "disagree": 0}, "mean_difference": -0.0075, "mean_absolute_difference_as_percent_of_the_mean_size": 1.4, "mean_absolute_difference_in_changes_between_members_as_percent_of_their_mean_size": 20.3}, "RPBE against r²SCAN+rVV10": {"on_each_member's_sign": {"agree": 6, "disagree": 3}, "on_each_pair's_order": {"agree": 31, "disagree": 1, "too_close_to_tell": 4}, "mean_difference": 0.518, "mean_absolute_difference_as_percent_of_the_mean_size": 46.3, "mean_absolute_difference_in_changes_between_members_as_percent_of_their_mean_size": 32.7}}}, {"quantity": "the reaction energy, in eV", "methods_and_checks": ["Plane-wave PAW DFT on slabs in the DFT code, with no zero-point terms. A learned potential proposed the structures, r²SCAN+rVV10 converged them, and any other method is a single point on those. This sort of step hasn't been checked against measurements. Where 17 of our saddles' energies from the gas were set against experiments, mostly for small molecules on silicon and metals, r²SCAN+rVV10 was off by 0.38 eV on average (70% of their mean size), and too low in 16. On the same structures the error was 0.30 eV (55%) in rev-vdW-DF2, 0.28 eV (51%) in RPBE. RPBE has no dispersion term, so can put a state that dispersion binds, as it does a large adsorbed molecule, far too high. The methods' agreement is therefore also counted without it."], "members": [{"member": "H₂(g) + CH₃* → H* + CH₄(g)", "r²SCAN+rVV10": -0.36, "HSE06-D3(BJ)": -0.36, "rev-vdW-DF2": -0.32, "RPBE": -0.52}, {"member": "H₂(g) + Cl* → H* + HCl(g)", "note": "Its own record lists a doubt. In its lowest product the fragment is on a neighbouring In atom, and the group's own site is bare, so the reaction energy includes any difference between those sites.", "r²SCAN+rVV10": 1.2, "HSE06-D3(BJ)": 1.17, "rev-vdW-DF2": 1.1, "RPBE": 0.95}, {"member": "H₂(g) + C₂H₅* → H* + C₂H₆(g)", "r²SCAN+rVV10": -0.36, "HSE06-D3(BJ)": -0.35, "rev-vdW-DF2": -0.31, "RPBE": -0.64}, {"member": "H₂O(g) + CH₃* → OH* + CH₄(g)", "note": "Its own record lists a doubt. In its lowest product the fragment is on a neighbouring In atom, and the group's own site is bare, so the reaction energy includes any difference between those sites.", "r²SCAN+rVV10": -0.8, "HSE06-D3(BJ)": -0.61, "rev-vdW-DF2": -0.73, "RPBE": -0.69}, {"member": "H₂O(g) + H* → OH* + H₂(g)", "note": "Its own record lists a doubt. In its lowest product the fragment is on a neighbouring In atom, and the group's own site is bare, so the reaction energy includes any difference between those sites.", "r²SCAN+rVV10": -0.44, "HSE06-D3(BJ)": -0.24, "rev-vdW-DF2": -0.41, "RPBE": -0.18, "ωB97M-V": -0.3}, {"member": "NH₃(g) + CH₃* → NH₂* + CH₄(g)", "note": "Its own record lists a doubt. In its lowest product the fragment is on a neighbouring In atom, and the group's own site is bare, so the reaction energy includes any difference between those sites.", "r²SCAN+rVV10": -0.44, "HSE06-D3(BJ)": -0.33, "rev-vdW-DF2": -0.42, "RPBE": -0.34, "ωB97M-V": -0.35}, {"member": "NH₃(g) + Cl* → NH₂* + HCl(g)", "note": "Its own record lists a doubt.", "r²SCAN+rVV10": 1.32, "HSE06-D3(BJ)": 1.41, "rev-vdW-DF2": 1.19, "RPBE": 1.32, "ωB97M-V": 1.37}, {"member": "NH₃(g) + C₂H₅* → NH₂* + C₂H₆(g)", "note": "Its own record lists a doubt. Its largest rise ends at a product far above its lowest. In its lowest product the fragment is on a neighbouring In atom, and the group's own site is bare, so the reaction energy includes any difference between those sites.", "r²SCAN+rVV10": -0.44, "HSE06-D3(BJ)": -0.32, "rev-vdW-DF2": -0.42, "RPBE": -0.45}, {"member": "NH₃(g) + H* → NH₂* + H₂(g)", "note": "Its own record lists a doubt. A deeper minimum, in which a bond had already parted, isn't counted. In its lowest product the fragment is on a neighbouring In atom, and the group's own site is bare, so the reaction energy includes any difference between those sites.", "r²SCAN+rVV10": -0.08, "HSE06-D3(BJ)": 0.03, "rev-vdW-DF2": -0.1, "RPBE": 0.19, "ωB97M-V": 0.02}], "agreement": {"margin": 0.03, "all methods but RPBE": {"on_each_member's_sign": {"agree": 8, "disagree": 0, "too_close_to_tell": 1}, "on_each_pair's_order": {"agree": 26, "disagree": 3, "too_close_to_tell": 7}}, "all methods": {"on_each_member's_sign": {"agree": 8, "disagree": 1}, "on_each_pair's_order": {"agree": 26, "disagree": 6, "too_close_to_tell": 4}}, "HSE06-D3(BJ) against r²SCAN+rVV10": {"on_each_member's_sign": {"agree": 8, "disagree": 0, "too_close_to_tell": 1}, "on_each_pair's_order": {"agree": 26, "disagree": 3, "too_close_to_tell": 7}, "mean_difference": 0.0889, "mean_absolute_difference_as_percent_of_the_mean_size": 15.8, "mean_absolute_difference_in_changes_between_members_as_percent_of_their_mean_size": 12.2}, "rev-vdW-DF2 against r²SCAN+rVV10": {"on_each_member's_sign": {"agree": 9, "disagree": 0}, "on_each_pair's_order": {"agree": 32, "disagree": 0, "too_close_to_tell": 4}, "mean_difference": -0.00222, "mean_absolute_difference_as_percent_of_the_mean_size": 8.8, "mean_absolute_difference_in_changes_between_members_as_percent_of_their_mean_size": 9.7}, "ωB97M-V against r²SCAN+rVV10": {"on_each_member's_sign": {"agree": 3, "disagree": 0, "too_close_to_tell": 1}, "on_each_pair's_order": {"agree": 5, "disagree": 0, "too_close_to_tell": 1}, "mean_difference": 0.095, "mean_absolute_difference_as_percent_of_the_mean_size": 16.7, "mean_absolute_difference_in_changes_between_members_as_percent_of_their_mean_size": 5.0}, "RPBE against r²SCAN+rVV10": {"on_each_member's_sign": {"agree": 8, "disagree": 1}, "on_each_pair's_order": {"agree": 26, "disagree": 6, "too_close_to_tell": 4}, "mean_difference": 0.00444, "mean_absolute_difference_as_percent_of_the_mean_size": 26.5, "mean_absolute_difference_in_changes_between_members_as_percent_of_their_mean_size": 30.8}}}]}